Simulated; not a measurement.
{"case": "P in place of N at the interface of Al₀.₂₅Ga₀.₇₅N on GaN(0001)", "method": "The results below are calculated by density functional theory, and not measured. Each follows the name of its functional. The learned potential PET-MAD relaxed 94 starting structures. From its lowest, r²SCAN in our DFT code (PAW, 500 eV, Gaussian smearing of 0.1 eV) relaxed 9 to 0.02 eV/Å on a shifted 4×4 k-mesh, and gave the listed sites' values on 8×8. The cell keeps the clean superlattice's size. HSE06, also in our DFT code, ran on the whole cell at r²SCAN's structures. Its value is its difference from r²SCAN on 4×4, added to r²SCAN's. Taking that on 3×3 instead moves the energies and shifts that are given by up to 0.01 eV. Band edges are the bulk crystal's in the same functional, placed in the cell by the potential at its atoms. For the lower density, only each region's lowest site, and any undistorted rival of a distorted one, were relaxed again by r²SCAN in a wider cell, with spin where they had it and values on 3×3. The meshes leave a change of under about 0.03 eV between the densities unresolved. A site has spin only where a moment is given. Nothing has spin–orbit coupling.", "check_against_measurements": "Eight partition energies, of B, P and As between Si or Ge and SiGe and of Be and Zn at junctions on GaAs and InP, were compared with values worked out from measured concentrations, after scaling to the measured alloy where that differed. r²SCAN had the preferred side right in all eight and missed them by 0.05 eV (root mean square), and HSE06 by 0.07 eV, against 0.12 eV for guessing no preference. Arsenic was tested only against Ge, and the values on Si are means over two ordered alloys, of which that with 25% Ge gave P no preference. No measurement tested the segregation energies to the interface itself, the shifts, the offsets, any interstitial, any other dopant or host, or any other sort of junction.", "numerical_checks": "In 13 cases at such junctions, r²SCAN single points in VASP came within 0.02 eV of our DFT code's for one segregation energy each and any shift, and a finer k-mesh moved those by up to 0.02 eV. A longer search found no lower site for that energy. In eight more, with Li, Na, Cu, Br, Tl, Pb, Sc and Cd, r²SCAN in VASP came within 0.03 eV.", "limits": "This is one ordered interface at 0 K, with one dopant atom in each cell. It has no steps, dislocations, vacancies, clusters or second phases, which can dominate a real sample, and nothing tests whether so much of the dopant would dissolve.", "interface": "Calculated figures here are r²SCAN's, unless another method is named. The cell is a coherent (0001) superlattice of 23 Å of GaN and 23 Å of Al₀.₂₅Ga₀.₇₅N, in the wurtzite structure, at r²SCAN's lattice constant of GaN (a = 3.183 Å). The Al₀.₂₅Ga₀.₇₅N is stretched by 0.7% in the plane. The Al₀.₂₅Ga₀.₇₅N is an ordered stand-in for the random alloy, in which every N has one Al and three Ga neighbours. The two interfaces have opposite polarisation charges, and the doped one, in the cell's middle, has the Al₀.₂₅Ga₀.₇₅N on the Ga-polar face. In the clean cell no carriers screen those charges, so an electron's energy changes by −0.09 eV/nm upwards through the GaN and by +0.09 through the Al₀.₂₅Ga₀.₇₅N. These fields depend on the layers' thicknesses, and a dopant's carriers can screen them. The atoms and the period were relaxed in r²SCAN from the ideal lattice's sites. No intermixed or stepped interface was tried, and there are no dislocations.", "definitions": "The segregation energy is that of the cell with P on the lowest site found at the interface, less that with it on the lowest found in one side's interior, both in place of N. It is negative where the dopant prefers the interface, which reaches from about 4.4 Å under the boundary to 2.6 Å over it. The boundary is the height at which GaN, below, meets Al₀.₂₅Ga₀.₇₅N. The energies in sites count from that lowest site at the interface. Every cell is neutral and has one dopant, so in an interior too the dopants form a sheet. Its carriers can pass to the other side, 1 to 2 nm away, so that reference isn't a bulk crystal's at a set Fermi level. The shift is the rise that the dopant gives to the bands of Al₀.₂₅Ga₀.₇₅N against those of GaN, from the electrostatic potential at each side's deep atoms, followed along its slope to the boundary. Only one of the cell's two interfaces is doped. An offset is the edge of Al₀.₂₅Ga₀.₇₅N less that of GaN. It wasn't tried in place of Ga or Al or as an interstitial, where it may lie lower.", "dopant_density_in_1e14_per_cm2": 2.85, "segregation_energy_eV": {"from the interior of GaN": {"r2SCAN": -0.02, "HSE06": -0.02}, "from the interior of Al₀.₂₅Ga₀.₇₅N": {"r2SCAN": -0.35, "HSE06": -0.31}}, "band_offset_shift_eV": {"r2SCAN": -0.19, "HSE06": -0.2}, "lowest_site_at_the_interface": {"relaxed_in": "r2SCAN", "place": "the fourth atomic layer of GaN", "sort": "in place of N", "height_over_the_boundary_A": -4.3, "neighbours": "4 Ga at 2.16 to 2.21 Å", "replaces_atom": 59}, "partition_energy_eV": {"inside Al₀.₂₅Ga₀.₇₅N less inside GaN": {"r2SCAN": 0.33, "HSE06": 0.29}}, "band_offsets_eV": {"r2SCAN": {"clean": {"valence": -0.21, "conduction": 0.32}, "doped": {"valence": -0.4, "conduction": 0.13}}, "HSE06": {"clean": {"valence": -0.21, "conduction": 0.3}, "doped": {"valence": -0.41, "conduction": 0.1}}}, "at_a_lower_density_in_r2SCAN": {"dopant_density_in_1e14_per_cm2": 0.71, "segregation_energy_eV": {"from the interior of GaN": -0.02, "from the interior of Al₀.₂₅Ga₀.₇₅N": -0.31}, "band_offset_shift_eV": -0.05, "neighbours_at_the_interface": "4 Ga at 2.20 to 2.21 Å"}, "sites": [{"relaxed_in": "r2SCAN", "place": "the interior of GaN", "sort": "in place of N", "height_over_the_boundary_A": -12.1, "neighbours": "4 Ga at 2.16 to 2.21 Å", "replaces_atom": 33, "counts_as_the_interface": false, "energy_eV": {"r2SCAN": 0.02, "HSE06": 0.02}}, {"relaxed_in": "r2SCAN", "place": "the sixth atomic layer of GaN", "sort": "in place of N", "height_over_the_boundary_A": -6.9, "neighbours": "4 Ga at 2.16 to 2.21 Å", "replaces_atom": 49, "counts_as_the_interface": false, "energy_eV": {"r2SCAN": 0.02}}, {"relaxed_in": "r2SCAN", "place": "the fourth atomic layer of GaN", "sort": "in place of N", "height_over_the_boundary_A": -4.3, "neighbours": "4 Ga at 2.16 to 2.21 Å", "replaces_atom": 59, "counts_as_the_interface": true, "energy_eV": {"r2SCAN": 0.0, "HSE06": 0.0}, "band_offset_shift_eV": {"r2SCAN": -0.19, "HSE06": -0.2}}, {"relaxed_in": "r2SCAN", "place": "the second atomic layer of GaN", "sort": "in place of N", "height_over_the_boundary_A": -1.7, "neighbours": "4 Ga at 2.16 to 2.21 Å", "replaces_atom": 67, "counts_as_the_interface": true, "energy_eV": {"r2SCAN": 0.04}, "band_offset_shift_eV": {"r2SCAN": -0.17}}, {"relaxed_in": "r2SCAN", "place": "the second atomic layer of GaN", "sort": "in place of N", "height_over_the_boundary_A": -1.7, "neighbours": "4 Ga at 2.16 to 2.21 Å", "replaces_atom": 65, "counts_as_the_interface": true, "energy_eV": {"r2SCAN": 0.01, "HSE06": 0.01}, "band_offset_shift_eV": {"r2SCAN": -0.18, "HSE06": -0.19}}, {"relaxed_in": "r2SCAN", "place": "the first atomic layer of Al₀.₂₅Ga₀.₇₅N", "sort": "in place of N", "height_over_the_boundary_A": 0.9, "neighbours": "4 Ga at 2.16 to 2.20 Å", "replaces_atom": 75, "counts_as_the_interface": true, "energy_eV": {"r2SCAN": 0.1}, "band_offset_shift_eV": {"r2SCAN": -0.18}}, {"relaxed_in": "r2SCAN", "place": "the interior of Al₀.₂₅Ga₀.₇₅N", "sort": "in place of N", "height_over_the_boundary_A": 11.1, "neighbours": "3 Ga at 2.16 Å and 1 Al at 2.22 Å", "replaces_atom": 107, "counts_as_the_interface": false, "energy_eV": {"r2SCAN": 0.43}}, {"relaxed_in": "r2SCAN", "place": "the interior of Al₀.₂₅Ga₀.₇₅N", "sort": "in place of N", "height_over_the_boundary_A": 11.2, "neighbours": "3 Ga at 2.15 to 2.21 Å and 1 Al at 2.17 Å", "replaces_atom": 105, "counts_as_the_interface": false, "energy_eV": {"r2SCAN": 0.35, "HSE06": 0.31}}], "change_in_an_electrons_potential_energy": {"about": "In r²SCAN, with the dopant on that lowest site: the median over the other atoms in slices of 4 Å, against the deep atoms of GaN.", "height_over_the_boundary_A": [-22, -18, -14, -10, -6, -2, 2, 6, 10, 14, 18, 22], "eV": [-0.03, -0.02, -0.01, 0.01, 0.04, -0.14, -0.14, -0.11, -0.09, -0.08, -0.06, -0.04]}, "structures": {"about": "Cartesian positions in Å, both relaxed in r²SCAN. The doped one has the lowest site at the interface, and began from PET-MAD's relaxed structure. Atoms count from 1.", "cell": [[6.3656, 0.0, 0.0], [-3.1828, 5.5127, 0.0], [0.0, 0.0, 46.383]], "boundary_z": 23.05, "clean": ["N -0.001 1.840 0.713", "N -1.591 4.593 0.712", "N 3.182 1.838 0.668", "N 1.589 4.593 0.713", "Ga 1.595 0.922 1.338", "Ga 4.768 0.922 1.338", "Ga -0.001 3.675 1.350", "Ga 3.181 3.670 1.338", "N 1.592 0.920 3.293", "N 4.771 0.920 3.293", "N -0.001 3.675 3.301", "N 3.181 3.673 3.293", "Ga -0.001 1.837 3.931", "Ga -1.594 4.595 3.931", "Ga 3.181 1.838 3.934", "Ga 1.591 4.595 3.931", "N -0.001 1.837 5.886", "N -1.593 4.594 5.886", "N 3.181 1.838 5.888", "N 1.591 4.594 5.886", "Ga 1.590 0.919 6.523", "Ga 4.773 0.919 6.524", "Ga -0.001 3.675 6.521", "Ga 3.181 3.676 6.523", "N 1.590 0.919 8.478", "N 4.773 0.919 8.478", "N -0.002 3.675 8.477", "N 3.181 3.675 8.478", "Ga -0.001 1.838 9.114", "Ga -1.593 4.594 9.114", "Ga 3.181 1.838 9.114", "Ga 1.590 4.594 9.114", "N -0.001 1.838 11.069", "N -1.593 4.594 11.069", "N 3.182 1.838 11.069", "N 1.590 4.594 11.069", "Ga 1.590 0.919 11.705", "Ga 4.773 0.919 11.706", "Ga -0.002 3.675 11.706", "Ga 3.181 3.675 11.705", "N 1.590 0.919 13.660", "N 4.773 0.919 13.660", "N -0.001 3.676 13.660", "N 3.181 3.676 13.660", "Ga -0.001 1.838 14.297", "Ga -1.593 4.594 14.297", "Ga 3.182 1.838 14.297", "Ga 1.590 4.594 14.297", "N -0.001 1.838 16.252", "N -1.592 4.594 16.251", "N 3.181 1.838 16.251", "N 1.590 4.594 16.252", "Ga 1.590 0.919 16.888", "Ga 4.773 0.919 16.888", "Ga -0.001 3.676 16.890", "Ga 3.181 3.676 16.888", "N 1.590 0.919 18.842", "N 4.773 0.919 18.842", "N -0.001 3.676 18.845", "N 3.181 3.676 18.842", "Ga -0.001 1.837 19.480", "Ga -1.594 4.595 19.480", "Ga 3.181 1.838 19.478", "Ga 1.591 4.595 19.480", "N -0.001 1.835 21.436", "N -1.595 4.596 21.436", "N 3.181 1.838 21.430", "N 1.593 4.596 21.436", "Ga 1.592 0.920 22.075", "Ga 4.771 0.920 22.074", "Ga -0.001 3.675 22.064", "Ga 3.182 3.674 22.075", "N 1.621 0.937 24.034", "N 4.742 0.937 24.034", "N -0.001 3.675 24.010", "N 3.182 3.640 24.034", "Ga -0.001 1.838 24.651", "Ga -1.592 4.594 24.651", "Al 3.182 1.838 24.638", "Ga 1.590 4.594 24.651", "N 0.000 1.873 26.607", "N -1.561 4.576 26.607", "N 3.182 1.838 26.532", "N 1.560 4.576 26.607", "Ga 1.597 0.923 27.211", "Ga 4.767 0.923 27.212", "Al 0.000 3.675 27.207", "Ga 3.182 3.668 27.211", "N 1.624 0.938 29.168", "N 4.741 0.938 29.168", "N 0.000 3.675 29.098", "N 3.182 3.637 29.168", "Ga 0.000 1.844 29.773", "Ga -1.586 4.591 29.772", "Al 3.183 1.838 29.773", "Ga 1.586 4.591 29.773", "N 0.000 1.875 31.730", "N -1.559 4.575 31.729", "N 3.183 1.838 31.663", "N 1.559 4.575 31.730", "Ga 1.597 0.922 32.336", "Ga 4.769 0.922 32.336", "Al 0.000 3.675 32.334", "Ga 3.183 3.669 32.336", "N 1.624 0.938 34.292", "N 4.742 0.938 34.292", "N 0.000 3.675 34.224", "N 3.183 3.638 34.292", "Ga 0.000 1.844 34.898", "Ga -1.586 4.591 34.898", "Al 3.183 1.838 34.897", "Ga 1.586 4.591 34.898", "N 0.000 1.876 36.855", "N -1.559 4.575 36.855", "N 3.183 1.838 36.787", "N 1.559 4.575 36.855", "Ga 1.596 0.922 37.460", "Ga 4.769 0.922 37.460", "Al 0.000 3.675 37.459", "Ga 3.182 3.669 37.460", "N 1.623 0.938 39.417", "N 4.742 0.938 39.417", "N 0.000 3.676 39.350", "N 3.182 3.638 39.417", "Ga 0.000 1.844 40.023", "Ga -1.586 4.591 40.023", "Al 3.182 1.838 40.020", "Ga 1.586 4.591 40.023", "N -0.001 1.876 41.980", "N -1.559 4.575 41.980", "N 3.182 1.838 41.909", "N 1.558 4.575 41.980", "Ga 1.597 0.923 42.584", "Ga 4.767 0.923 42.584", "Al -0.001 3.675 42.585", "Ga 3.182 3.668 42.584", "N 1.625 0.939 44.540", "N 4.738 0.939 44.540", "N -0.001 3.675 44.478", "N 3.182 3.635 44.540", "Ga -0.001 1.842 45.144", "Ga -1.589 4.592 45.143", "Al 3.182 1.838 45.152", "Ga 1.587 4.592 45.144"], "doped": ["N 0.001 1.859 0.755", "N -1.589 4.613 0.755", "N 3.183 1.858 0.710", "N 1.590 4.613 0.755", "Ga 1.597 0.942 1.374", "Ga 4.770 0.942 1.374", "Ga 0.001 3.695 1.386", "Ga 3.183 3.689 1.374", "N 1.594 0.940 3.324", "N 4.773 0.940 3.324", "N 0.000 3.695 3.331", "N 3.183 3.693 3.324", "Ga 0.000 1.856 3.955", "Ga -1.592 4.614 3.955", "Ga 3.183 1.857 3.960", "Ga 1.593 4.614 3.955", "N 0.000 1.857 5.905", "N -1.592 4.614 5.905", "N 3.183 1.857 5.908", "N 1.592 4.614 5.905", "Ga 1.590 0.937 6.536", "Ga 4.775 0.937 6.536", "Ga 0.000 3.695 6.535", "Ga 3.183 3.696 6.537", "N 1.590 0.937 8.485", "N 4.776 0.937 8.485", "N 0.000 3.694 8.485", "N 3.183 3.696 8.485", "Ga 0.000 1.858 9.118", "Ga -1.591 4.612 9.119", "Ga 3.183 1.857 9.108", "Ga 1.590 4.612 9.118", "N -0.001 1.858 11.069", "N -1.591 4.612 11.069", "N 3.182 1.856 11.052", "N 1.590 4.612 11.069", "Ga 1.597 0.941 11.691", "Ga 4.767 0.941 11.691", "Ga -0.001 3.694 11.709", "Ga 3.182 3.687 11.691", "N 1.604 0.945 13.637", "N 4.760 0.945 13.637", "N -0.001 3.694 13.669", "N 3.182 3.679 13.637", "Ga -0.001 1.829 14.261", "Ga -1.616 4.626 14.261", "Ga 3.182 1.856 14.323", "Ga 1.614 4.626 14.261", "N -0.001 1.812 16.200", "N -1.631 4.635 16.200", "N 3.182 1.856 16.302", "N 1.629 4.635 16.200", "Ga 1.580 0.932 16.936", "Ga 4.783 0.932 16.936", "Ga -0.001 3.694 16.629", "Ga 3.182 3.706 16.936", "N 1.587 0.936 18.918", "N 4.777 0.937 18.918", "P -0.001 3.695 18.839", "N 3.182 3.698 18.918", "Ga -0.001 1.706 19.672", "Ga -1.723 4.689 19.672", "Ga 3.182 1.857 19.566", "Ga 1.722 4.689 19.672", "N -0.001 1.825 21.616", "N -1.621 4.630 21.616", "N 3.182 1.857 21.547", "N 1.619 4.630 21.616", "Ga 1.604 0.947 22.248", "Ga 4.759 0.947 22.248", "Ga -0.001 3.695 22.172", "Ga 3.182 3.679 22.248", "N 1.627 0.961 24.196", "N 4.736 0.961 24.196", "N -0.001 3.696 24.132", "N 3.182 3.653 24.196", "Ga -0.001 1.864 24.790", "Ga -1.587 4.611 24.790", "Al 3.182 1.858 24.802", "Ga 1.585 4.611 24.790", "N -0.001 1.896 26.742", "N -1.560 4.596 26.742", "N 3.182 1.858 26.683", "N 1.558 4.596 26.742", "Ga 1.595 0.942 27.344", "Ga 4.769 0.942 27.344", "Al -0.001 3.696 27.341", "Ga 3.182 3.691 27.344", "N 1.623 0.958 29.295", "N 4.741 0.958 29.295", "N -0.001 3.696 29.226", "N 3.182 3.659 29.295", "Ga -0.001 1.865 29.894", "Ga -1.587 4.612 29.894", "Al 3.182 1.859 29.892", "Ga 1.585 4.612 29.894", "N 0.000 1.896 31.845", "N -1.559 4.596 31.845", "N 3.182 1.859 31.777", "N 1.558 4.596 31.845", "Ga 1.596 0.943 32.444", "Ga 4.768 0.943 32.444", "Al 0.000 3.696 32.443", "Ga 3.182 3.690 32.444", "N 1.624 0.959 34.395", "N 4.741 0.959 34.395", "N 0.000 3.696 34.328", "N 3.183 3.659 34.395", "Ga 0.000 1.865 34.994", "Ga -1.586 4.612 34.994", "Al 3.183 1.859 34.993", "Ga 1.586 4.612 34.994", "N 0.000 1.896 36.945", "N -1.559 4.596 36.945", "N 3.183 1.859 36.878", "N 1.559 4.596 36.945", "Ga 1.597 0.943 37.544", "Ga 4.769 0.943 37.544", "Al 0.000 3.696 37.543", "Ga 3.183 3.690 37.544", "N 1.624 0.958 39.495", "N 4.742 0.958 39.495", "N 0.000 3.696 39.428", "N 3.183 3.659 39.495", "Ga 0.000 1.865 40.095", "Ga -1.586 4.612 40.095", "Al 3.183 1.858 40.092", "Ga 1.586 4.612 40.095", "N 0.001 1.896 42.046", "N -1.558 4.596 42.046", "N 3.183 1.858 41.976", "N 1.559 4.596 42.046", "Ga 1.599 0.943 42.644", "Ga 4.768 0.943 42.644", "Al 0.001 3.696 42.645", "Ga 3.183 3.688 42.644", "N 1.627 0.959 44.594", "N 4.740 0.959 44.594", "N 0.001 3.696 44.532", "N 3.183 3.655 44.595", "Ga 0.001 1.862 45.192", "Ga -1.587 4.612 45.192", "Al 3.183 1.858 45.201", "Ga 1.588 4.612 45.192"]}, "run_times": ["r²SCAN relaxation in our DFT code, 10 runs (144 atoms): 77 to 170 s each on 16 vCPUs (AMD EPYC).", "search of the dopant's sites with the learned potential PET-MAD (144 atoms): 239 s on 16 vCPUs (AMD EPYC).", "r²SCAN single point in our DFT code, 19 runs (144 atoms): 36 to 449 s each on 16 vCPUs (AMD EPYC, Intel Xeon).", "run in our DFT code that needed a larger machine (144 atoms): 211 s on 16 vCPUs (AMD EPYC).", "HSE06 single point in our DFT code (144 atoms): 93 s on 60 vCPUs (AMD EPYC).", "HSE06 single point in our DFT code, 8 runs (144 atoms): 92 to 178 s each on 32 vCPUs (AMD EPYC).", "HSE06 single point in our DFT code (144 atoms): 199 s on 16 vCPUs (AMD EPYC).", "r²SCAN relaxation in our DFT code, 4 runs (576 atoms): 227 to 755 s each on 32 vCPUs (AMD EPYC).", "r²SCAN single point in our DFT code, 4 runs (576 atoms): 335 to 500 s each on 60 vCPUs (Intel Xeon).", "r²SCAN band edges of a bulk crystal in our DFT code, 4 runs (4 to 16 atoms): 6 to 23 s each on 16 vCPUs (AMD EPYC).", "HSE06 band edges of a bulk crystal in our DFT code, 2 runs (4 to 16 atoms): 10 to 40 s each on 16 vCPUs (AMD EPYC)."]}